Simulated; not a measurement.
{"formula": "TiTa2Sb", "space_group": "P4_2/mmc", "property": "plasma frequency and Fermi velocity", "method": {"name": "r²SCAN", "program": "The DFT code and BoltzTraP2 26.3.1", "known_error": "In our tests on 28 metals, its plasma frequencies missed the measured ones by 13% in the median and were mostly too high, most of all in the magnets Fe and FeSn, at 1.7 and 2.6 times the measured."}, "notes": ["BoltzTraP2 interpolated the bands from 2197 irreducible k-points. The sums over the Fermi surface are at 300 K, without spin–orbit coupling. The plasma frequency is Drude's, unscreened. All electrons are taken to have one mean free path λ, which isn't calculated. Correlations that make electrons heavier are left out.", "These are the figures of the magnetic order that is given, and can change much with that order."], "caution": "The crystal's structure or ground state is in some doubt; see the notes after the results.", "values": {"plasma_frequency_eV": 2.96, "rms_fermi_velocity_1e5_m_per_s": 2.41, "resistivity_times_mean_free_path_1e-16_ohm_m2": 15.3, "lowest_plasma_frequency_eV": 2.88, "highest_plasma_frequency_eV": 3.11, "resistivity_times_mean_free_path_along_best_axis_1e-16_ohm_m2": 14.7, "resistivity_times_mean_free_path_along_worst_axis_1e-16_ohm_m2": 15.7}, "structure": {"cell": {"a": 5.283, "c": 5.186}, "sites": [["Ti", "2e", 0, 0, 0.25], ["Ta", "4k", 0.2504, 0.5, 0.5], ["Sb", "2c", 0, 0.5, 0]], "relaxed_in": "r²SCAN", "starting_structure": "a calculated one from the Open Quantum Materials Database"}, "ground_state": {"method": "r²SCAN", "program": "dft", "energy_above_hull_meV_per_atom": 92, "magnetic_order": "antiferromagnetic", "kind_of_order_is_decided_in_this_method": false}, "notes_on_the_results": {"notes": ["The plasma frequency is 2.88 eV in the ab plane and 3.11 along c, with a root mean square of 2.96. On their own k-mesh, these sums have 1.05 states per eV and atom at the Fermi level.", "The resistivity times λ is 15.7 × 10⁻¹⁶ Ω m² in the ab plane and 14.7 along c, with a harmonic mean of 15.3.", "The remaining notes are on the crystal's structure and ground state.", "The magnetic order is undecided, since the lowest states are too close to rank with confidence. DFT often gives a metal weak moments that the real one lacks, so this one's may not be real."]}, "run_times": {"this_property": ["r²SCAN single point with band energies, 13 runs (16 atoms, 300 k-points, spin-polarised): from 64 s (bands at 125 k-points) to 4.8 min (bands at 549 k-points) on 16 vCPUs (Intel Xeon), summing to 36 min.", "BoltzTraP2, band interpolation and Boltzmann transport, 5 runs (16 atoms, 26 bands): from 5 s (64 irreducible k-points) to 36 s (2,197 irreducible k-points) on 4 vCPUs (AMD EPYC), summing to 63 s.", "Together these used 9.6 vCPU-hours."]}}